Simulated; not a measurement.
{"formula": "AgIO4", "space_group": "I4_1/a", "property": "Seebeck coefficient against doping and temperature", "of": {"carriers": "holes"}, "method": {"name": "Boltzmann equation at a constant relaxation time, on r²SCAN's bands with spin–orbit coupling", "program": "The DFT code and BoltzTraP2 26.3.1", "known_error": "In our tests on 18 doped crystals with gaps under 1 eV in r²SCAN, it missed 76 measured coefficients by 24 μV/K in the median, and nine in ten by under 100."}, "notes": ["BoltzTraP2 interpolated the bands from 107 k-points that symmetry leaves distinct, and misses further points near the edges by about 1 meV.", "The undoped values hang on the gap, and the coefficient above all on the assumption that electrons and holes have the same relaxation time. At 300 K they hold only for a perfect crystal, since a real one's defects can outnumber so few carriers.", "Each mass is that of one parabolic band with as many holes and the same conductivity or Seebeck coefficient. Those are of the holes alone, and count the undoped crystal's own among them.", "The values without an axis are for grains of all orientations side by side.", "While one sign of carrier conducts, the coefficient depends on how the relaxation time changes with energy, and not on its length. The second set of values has scattering in proportion to the density of states, which in doped crystals missed measurements by more, nearly always falling short, and sometimes had the wrong sign.", "Doping only moves the Fermi level in the static crystal's bands, which is crude at 10²¹ per cm³. Phonon drag and polarons are left out, and whether the crystal can be so doped or so heated isn't calculated.", "The remaining notes are on the crystal's structure and ground state.", "A real form can lie above another if it is made at high pressure or temperature. DFT can also misrank two forms, as r²SCAN puts rutile above anatase, and hcp Co above bcc.", "r²SCAN puts Cu's and Ag's filled d levels too high, so such a compound's gap is typically 0.8 to 1.5 eV too narrow, and can close."], "caution": "Some of these results are doubtful; see the notes after them.", "structure": {"origin_choice": 2, "cell": {"a": 5.359, "c": 11.878}, "sites": [["Ag", "4a", 0, 0.25, 0.125], ["I", "4b", 0, 0.25, 0.625], ["O", "16f", 0.1499, 0.0125, 0.7071]], "relaxed_in": "r²SCAN", "starting_structure": "a calculated one from the Materials Project"}, "values": {"net_doping_per_cm3": [1e+18, 1e+19, 1e+20, 1e+21], "seebeck_coefficient_microvolt_per_K": {"300 K": [729, 551, 353, 157], "600 K": [-294, -181, 372, 220], "900 K": [-216, -219, -113, 231]}, "seebeck_coefficient_with_scattering_by_density_of_states_microvolt_per_K": {"300 K": [-302, 488, 316, 119], "600 K": [-294, -364, -408, 138], "900 K": [-186, -198, -283, -314]}, "seebeck_coefficient_by_axis_microvolt_per_K": {"a": {"300 K": [735, 552, 354, 160], "600 K": [-280, -128, 385, 222], "900 K": [-208, -209, -66, 237]}, "c": {"300 K": [686, 539, 341, 141], "600 K": [-328, -326, 279, 204], "900 K": [-231, -240, -250, 186]}}, "conductivity_over_relaxation_time_1e18_per_ohm_m_s": {"300 K": [0.0054, 0.054, 0.53, 4.5], "600 K": [0.27, 0.14, 0.3, 2.6], "900 K": [1.7, 1.5, 0.7, 1.8]}, "conductivity_over_relaxation_time_by_axis_1e18_per_ohm_m_s": {"a": {"300 K": [0.0072, 0.071, 0.7, 6.0], "600 K": [0.28, 0.16, 0.39, 3.5], "900 K": [1.8, 1.6, 0.78, 2.4]}, "c": {"300 K": [0.002, 0.019, 0.19, 1.6], "600 K": [0.25, 0.12, 0.1, 0.79], "900 K": [1.6, 1.4, 0.53, 0.58]}}, "undoped_seebeck_coefficient_microvolt_per_K": {"300 K": -552, "600 K": -295, "900 K": -215}, "undoped_seebeck_coefficient_with_scattering_by_density_of_states_microvolt_per_K": {"300 K": -617, "600 K": -284, "900 K": -185}, "undoped_seebeck_coefficient_by_axis_microvolt_per_K": {"a": {"300 K": -521, "600 K": -283, "900 K": -208}, "c": {"300 K": -624, "600 K": -322, "900 K": -230}}, "undoped_conductivity_over_relaxation_time_1e18_per_ohm_m_s": {"300 K": 0.0023, "600 K": 0.3, "900 K": 1.8}, "undoped_conductivity_over_relaxation_time_by_axis_1e18_per_ohm_m_s": {"a": {"300 K": 0.0024, "600 K": 0.32, "900 K": 1.8}, "c": {"300 K": 0.0021, "600 K": 0.28, "900 K": 1.6}}, "undoped_carriers_of_each_sign_per_cm3": {"300 K": 2.9e+16, "600 K": 4.1e+18, "900 K": 2.6e+19}, "fermi_level_below_the_valence_band_top_eV": {"300 K": [-0.18, -0.12, -0.06, 0.01], "600 K": [-0.33, -0.29, -0.17, -0.05], "900 K": [-0.41, -0.39, -0.3, -0.12]}, "conductivity_mass_in_electron_masses": {"300 K": [5.2, 5.3, 5.3, 6.2], "600 K": [9.9, 9.9, 10, 11], "900 K": [15, 15, 15, 16]}, "seebeck_mass_in_electron_masses": {"300 K": [7.3, 7.3, 7.2, 6.5], "600 K": [6.0, 6.0, 6.0, 5.7], "900 K": [5.3, 5.3, 5.3, 5.1]}, "highest_power_factor_over_relaxation_time_1e10_W_per_m_K2_s": {"300 K": 12, "600 K": 12, "900 K": 9.7}, "doping_at_that_power_factor_per_cm3": {"300 K": 7e+20, "600 K": 1e+21, "900 K": 1e+21}, "seebeck_coefficient_at_that_power_factor_microvolt_per_K": {"300 K": 189, "600 K": 220, "900 K": 231}, "gap_of_these_bands_eV": 0.41}, "ground_state": {"method": "r²SCAN", "program": "dft", "energy_above_hull_meV_per_atom": 147, "magnetic_order": "none"}, "notes_on_the_results": {"notes": ["The undoped crystal's own electrons and holes change the coefficient by 10 μV/K or more up to 10¹⁸ per cm³ at 300 K, up to 10²⁰ at 600 K and up to 10²¹ at 900 K, and the second set's often at heavier doping and lower temperature too. Those values, of which some even have their sign reversed, hang on the gap, and on giving electrons and holes the same relaxation time. r²SCAN usually makes a gap too narrow. HSE06 gives these bands a gap of 1.62 eV.", "The holes are so heavy that they may hop rather than move in bands, which the calculation assumes.", "The bands have a gap of 0.41 eV, against a gap of 0.45 eV without spin–orbit coupling.", "Within 0.3 eV of their top, the valence bands have maxima at the zone-boundary point k = (0.5, 0, 0.5) (2 valleys), at the zone-boundary point k = (0.5, 0.5, 0) (2 valleys, 0.13 eV lower), at Γ (one valley, 0.23 eV lower) and at a point near k = (0.35, 0.1, 0) (4 valleys, 0.28 eV lower). Here k is in the reciprocal axes of the conventional cell. Valleys with a barrier of under 15 meV between them count as one.", "The highest power factor is sought among the dopings of 10¹⁷ to 10²¹ per cm³ that give the coefficient the carriers' own sign, and leave the Fermi level within 0.5 eV of the gap. At 600 and 900 K it is still rising at one of those limits.", "The remaining notes are on the crystal's structure and ground state.", "Another structure of this formula, one built by analogy with a form of CuIO₄, in space group Pnma, lies 28 meV per atom below the crystal."]}, "run_times": {"this_property": ["r²SCAN+SOC single point with band energies, 3 runs (12 atoms, 128 k-points): from 13 s (bands at 24 k-points) to 25 s (bands at 84 k-points) on 16 vCPUs (Intel Xeon), summing to 61 s.", "BoltzTraP2, band interpolation and Boltzmann transport (12 atoms, 11 bands, 107 irreducible k-points): 5 s on 4 vCPUs (AMD EPYC).", "BoltzTraP2, band interpolation and search for valleys (12 atoms, 11 bands, 107 irreducible k-points): 3 s on 4 vCPUs (AMD EPYC).", "Together these used 17 vCPU-minutes."]}}